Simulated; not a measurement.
{"formula": "BaNb3O7N", "space_group": "Cm", "property": "Bader charges", "method": {"name": "r²SCAN, with Bader's analysis of the density", "program": "our DFT code", "known_error": "In our tests on over 100 crystals, our DFT code's and VASP's mean charges of an element differed by 0.01 e in the median, and by about 0.3 e at most, in perchlorates, where our DFT code's match a calculation with all the electrons."}, "notes": ["Sites are numbered by element in the order of the structure's list, and are given only where an element's atoms differ by 0.05 e or more.", "A Bader charge is not an oxidation state: in a salt it's usually smaller, and in an alloy it also counts how the atoms share the space.", "Our own script averages the atoms' charges, and gives any maximum of the density on a bond between two like atoms of a non-metal or metalloid to those atoms.", "The remaining notes are on the crystal's structure and ground state.", "The gap in r²SCAN is typically 20 to 30% too narrow, by our tests."], "caution": "The crystal's structure or ground state is in some doubt; see the notes after the results.", "structure": {"cell": {"a": 20.874, "b": 3.834, "c": 8.97, "beta": 91.07}, "sites": [["Ba", "2a", 0, 0, 0], ["Ba", "2a", 0.036, 0, 0.5052], ["Nb", "2a", 0.2568, 0, 0.9912], ["Nb", "2a", 0.384, 0, 0.3087], ["Nb", "2a", 0.3892, 0, 0.6798], ["Nb", "2a", 0.6476, 0, 0.193], ["Nb", "2a", 0.6493, 0, 0.8138], ["Nb", "2a", 0.7759, 0, 0.5043], ["O", "2a", 0.1662, 0, 0.1679], ["O", "2a", 0.303, 0, 0.503], ["O", "2a", 0.3083, 0, 0.1646], ["O", "2a", 0.3148, 0, 0.8473], ["O", "2a", 0.4479, 0, 0.1756], ["O", "2a", 0.453, 0, 0.8198], ["O", "2a", 0.5815, 0, 0.6849], ["O", "2a", 0.5819, 0, 0.3195], ["O", "2a", 0.5958, 0, 0.0066], ["O", "2a", 0.7195, 0, 0.6536], ["O", "2a", 0.7199, 0, 0.3461], ["O", "2a", 0.7289, 0, 0.0124], ["O", "2a", 0.8607, 0, 0.343], ["O", "2a", 0.8608, 0, 0.6594], ["N", "2a", 0.1726, 0, 0.8495], ["N", "2a", 0.4362, 0, 0.4995]], "relaxed_in": "r²SCAN", "starting_structure": "a calculated one from the Materials Project"}, "values": {"mean_charges_e": {"Ba": 1.65, "Nb": 2.77, "O": -1.21, "N": -1.5}, "charges_of_unlike_sites_e": {"Nb1": 2.79, "Nb2": 2.76, "Nb3": 2.71, "Nb4": 2.85, "Nb5": 2.68, "Nb6": 2.84, "O1": -1.23, "O2": -1.29, "O3": -1.16, "O4": -1.12, "O5": -1.19, "O6": -1.2, "O7": -1.2, "O8": -1.17, "O9": -1.29, "O10": -1.12, "O11": -1.13, "O12": -1.3, "O13": -1.25, "O14": -1.26}, "mean_basin_volumes_Å3": {"Ba": 26.2, "Nb": 9.7, "O": 15.3, "N": 15.3}}, "ground_state": {"method": "r²SCAN", "program": "our DFT code", "energy_above_hull_meV_per_atom": 90, "magnetic_order": "none"}, "notes_on_the_results": {"notes": ["The remaining notes are on the crystal's structure and ground state.", "Another structure of this formula, one from the Materials Project in space group Cm too but with its atoms arranged differently, lies 5 meV per atom below the crystal."]}, "run_times": {"this_property": ["Our DFT code, r²SCAN single point with Bader charges (24 atoms, 120 k-points): 27 s on 16 vCPUs (AMD EPYC)."]}}